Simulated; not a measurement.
{"formula": "Ag2CdSiTeS3", "space_group": "Cm", "property": "Seebeck coefficient against doping and temperature", "of": {"carriers": "electrons"}, "method": {"name": "Boltzmann equation at a constant relaxation time, on HSE06's bands with spin–orbit coupling, as our own script fitted them to its levels and r²SCAN's", "program": "The DFT code and BoltzTraP2 26.3.1", "known_error": "In our tests on 16 doped crystals with gaps under 1 eV in r²SCAN, it missed 66 measured coefficients by 20 μV/K in the median, and nine in ten by under 70."}, "notes": ["BoltzTraP2 interpolated the bands from 386 k-points that symmetry leaves distinct, and misses further points near the edges by about 1 meV.", "Each mass is that of one parabolic band with as many electrons and the same conductivity or Seebeck coefficient.", "The values without an axis are for grains of all orientations side by side. In so low a symmetry the axes are the conductivity's principal ones, which are found anew at each doping and temperature.", "While one sign of carrier conducts, the coefficient depends on how the relaxation time changes with energy, and not on its length. The second set of values has scattering in proportion to the density of states, which in doped crystals missed measurements by more, nearly always falling short, and sometimes had the wrong sign.", "The highest power factor is sought among the dopings of 10¹⁷ to 10²¹ per cm³ that give the coefficient the carriers' own sign, and leave the Fermi level within 0.5 eV of the gap.", "Doping only moves the Fermi level in the static crystal's bands, which is crude at 10²¹ per cm³. Phonon drag and polarons are left out, and whether the crystal can be so doped or so heated isn't calculated.", "The remaining notes are on the crystal's structure and ground state.", "r²SCAN puts Cu's and Ag's filled d levels too high, so such a compound's gap is typically 0.6 to 1.1 eV too narrow, and can close."], "caution": "Some of these results are doubtful; see the notes after them.", "values": {"net_doping_per_cm3": [1e+18, 1e+19, 1e+20, 1e+21], "seebeck_coefficient_microvolt_per_K": {"300 K": [-289, -118, -31, null], "600 K": [-380, -192, -63, null], "900 K": [-436, -244, -94, null]}, "seebeck_coefficient_with_scattering_by_density_of_states_microvolt_per_K": {"300 K": [-240, -80, -11, null], "600 K": [-326, -142, -25, null], "900 K": [-377, -186, -40, null]}, "seebeck_coefficient_by_axis_microvolt_per_K": {"best conducting": {"300 K": [-289, -118, -32, null], "600 K": [-380, -193, -63, null], "900 K": [-436, -244, -101, null]}, "second": {"300 K": [-290, -119, -33, null], "600 K": [-382, -195, -67, null], "900 K": [-440, -249, -94, null]}, "third": {"300 K": [-287, -116, -29, null], "600 K": [-377, -189, -57, null], "900 K": [-431, -239, -86, null]}}, "conductivity_over_relaxation_time_1e18_per_ohm_m_s": {"300 K": [0.13, 1.3, 10, null], "600 K": [0.13, 1.2, 10, null], "900 K": [0.12, 1.1, 9.6, null]}, "conductivity_over_relaxation_time_by_axis_1e18_per_ohm_m_s": {"best conducting": {"300 K": [0.14, 1.4, 11, null], "600 K": [0.13, 1.3, 11, null], "900 K": [0.13, 1.2, 10, null]}, "second": {"300 K": [0.13, 1.3, 11, null], "600 K": [0.13, 1.2, 11, null], "900 K": [0.12, 1.2, 10, null]}, "third": {"300 K": [0.13, 1.2, 8.8, null], "600 K": [0.12, 1.1, 8.6, null], "900 K": [0.11, 1.0, 8.2, null]}}, "undoped_seebeck_coefficient_microvolt_per_K": {"900 K": -509}, "undoped_seebeck_coefficient_with_scattering_by_density_of_states_microvolt_per_K": {"900 K": -825}, "undoped_seebeck_coefficient_by_axis_microvolt_per_K": {"best conducting": {"900 K": -216}, "second": {"900 K": -737}, "third": {"900 K": -692}}, "undoped_conductivity_over_relaxation_time_1e18_per_ohm_m_s": {"900 K": 0.00064}, "undoped_conductivity_over_relaxation_time_by_axis_1e18_per_ohm_m_s": {"best conducting": {"900 K": 0.0008}, "second": {"900 K": 0.00061}, "third": {"900 K": 0.00053}}, "undoped_carriers_of_each_sign_per_cm3": {"900 K": 4400000000000000.0}, "fermi_level_above_the_conduction_band_bottom_eV": {"300 K": [-0.02, 0.07, 0.33, null], "600 K": [-0.1, 0.04, 0.32, null], "900 K": [-0.2, 0.0, 0.3, null]}, "conductivity_mass_in_electron_masses": {"300 K": [0.21, 0.22, 0.28, null], "600 K": [0.22, 0.23, 0.28, null], "900 K": [0.24, 0.25, 0.29, null]}, "seebeck_mass_in_electron_masses": {"300 K": [0.2, 0.2, 0.23, null], "600 K": [0.21, 0.21, 0.23, null], "900 K": [0.21, 0.22, 0.24, null]}, "highest_power_factor_over_relaxation_time_1e10_W_per_m_K2_s": {"300 K": 1.8, "600 K": 4.9, "900 K": 8.9}, "doping_at_that_power_factor_per_cm3": {"300 K": 8e+18, "600 K": 2e+19, "900 K": 5e+19}, "seebeck_coefficient_at_that_power_factor_microvolt_per_K": {"300 K": -134, "600 K": -134, "900 K": -134}, "gap_of_these_bands_eV": 1.49}, "structure": {"cell": {"a": 8.236, "b": 7.94, "c": 7.135, "beta": 123.92}, "sites": [["Ag", "4b", 0, 0.2085, 0], ["Cd", "2a", 0.4714, 0, 0.4702], ["Si", "2a", 0.9532, 0, 0.4617], ["Te", "2a", 0.3198, 0, 0.7367], ["S", "2a", 0.8454, 0, 0.6725], ["S", "4b", 0.3625, 0.2832, 0.2453]], "relaxed_in": "r²SCAN", "starting_structure": "a calculated one from the Open Quantum Materials Database"}, "ground_state": {"method": "r²SCAN", "program": "dft", "energy_above_hull_meV_per_atom": 72, "magnetic_order": "none"}, "notes_on_the_results": {"notes": ["The bands are r²SCAN's, corrected by a fit to HSE06's own levels at 41 k-points. Near the edges the fit misses a point that is left out of it by about 2 meV, on average.", "The bands have a gap of 1.49 eV, against a gap of 0.95 eV in r²SCAN with spin–orbit coupling.", "Within 0.3 eV of their bottom, the conduction bands have minima at Γ (one valley).", "The undoped values hang on the gap, and the coefficient above all on the assumption that electrons and holes have the same relaxation time. At 900 K they hold only for a perfect crystal, since a real one's defects can outnumber so few carriers. At 900 K the coefficient can be tens of μV/K off, since the sums count no state over 18 kT from the Fermi level. At 300 and 600 K the gap is too wide for the sums to give them.", "A null Seebeck coefficient at one doping is where the Fermi level would lie over 0.5 eV beyond the gap, which wasn't calculated."]}, "run_times": {"this_property": ["r²SCAN+SOC single point with band energies, 9 runs (8 atoms, 100 k-points): from 10 s (bands at 31 k-points) to 93 s (bands at 87 k-points) on 16 vCPUs, summing to 5.6 min.", "Gaussian-process model of a hybrid's correction to the bands, 3 runs: 2 s each on 4 vCPUs (AMD EPYC), summing to 6 s.", "HSE06+SOC single point with band energies, 2 runs (8 atoms, 3×3×3 k-mesh, light settings): 2.2 min (bands at 13 k-points) and 2.7 min (bands at 18 k-points) on 16 vCPUs (Intel Xeon).", "BoltzTraP2, band interpolation and Boltzmann transport (8 atoms, 8 bands, 386 irreducible k-points): 25 s on 4 vCPUs (AMD EPYC).", "BoltzTraP2, band interpolation and search for valleys (8 atoms, 8 bands, 386 irreducible k-points): 19 s on 4 vCPUs (AMD EPYC).", "Together these used 2.9 vCPU-hours."]}}